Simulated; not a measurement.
{"step": "cyclo[CH2CH2CH2CH2CHCH]* → cyclo[CH2CH2CH2CHCHCH]* + H*", "face": "RuAl(100)", "about": "Part of a network of reactions for the thermal atomic layer deposition of RuAl on itself. The slab was cut from the crystal at rev-vdW-DF2's lattice (a = 2.993 Å), and is 8.8 Å thick, with its lowest 57% of atoms held and Al outermost. In rev-vdW-DF2 it had the lowest surface energy of 8 endings of 5 low-index faces that aren't polar, each in its smallest cell, at chemical potentials midway between those of the film's equilibria with its two neighbouring solids. In rev-vdW-DF2's tests of this slab with Cl, CO and an adatom, a finer k-mesh than the energies' moved an energy of adsorption by up to 0.02 eV (0.9%), a wider cell (where the site was the same) by 0.02 eV (0.9%), and more held layers by 0.02 eV (1.2%), where the percentages are of those energies' mean size.", "method": "Plane-wave PAW DFT in our DFT code. rev-vdW-DF2 made the structures and vibrations, from starts that learned potentials proposed, and r²SCAN+rVV10, optB88-vdW and RPBE are single points on those structures. optB88-vdW is close kin to rev-vdW-DF2, so their agreement shows little, and RPBE has no dispersion, so it binds large fragments too weakly. A star marks what is adsorbed. Each fragment is alone in its cell on a clean face, where a film that grows is crowded and rough. Energies are electronic, with no zero-point energy unless they say so. The slab is Al48Ru36, with its lowest 48 atoms held, in a cell of 1.07 nm² by 27.5 Å, with a dipole correction. Its k-mesh is 2×2 shifted for structures and 3×3 for energies, which are extrapolated from a Gaussian smearing of 0.2 eV. Each energy had a search for lower electronic states. rev-vdW-DF2's also tested for a magnet, and the other methods have spin only where it found one. Wavenumbers are with the slab held still, so by the reduced mass the stretch of a bond to one of its atoms is too low, by up to about half where that atom is much the lighter. Reactants and products are each at their lowest found, and apart, from runs that aren't among those timed here. Free molecules and solids were relaxed in rev-vdW-DF2 too, in cells and meshes of their own, and each method has one cutoff for them and the slab. Atoms count as bonded within 1.22 times the sum of their covalent radii plus 0.1 Å, and hollows of different stacking aren't told apart.", "search": "The learned potential PET-MAD began 18 scans and 40 guesses with the bonds half made, and refined the lowest, which it also tried at 24 other places. Another learned potential climbed from 32 copies of the lowest tops. DFT tried 4 of the lowest paths, and a lower one may exist. Moves between sites and conformers are taken to be faster than the step. One calculator jumped between all these structures, which is the likely cause of any warning on its trajectory's energy.", "known_errors": ["Against 15 barriers of small molecules on Ru, Rh, Ir and NiAl, derived from measurements (three are those of functionals that match molecular beams, one of them RPBE), the mean absolute error was 0.41 eV (46% of the mean size) in rev-vdW-DF2, 0.50 (55%) in r²SCAN+rVV10, 0.35 (39%) in optB88-vdW and 0.16 (18%) in RPBE. On average rev-vdW-DF2 put the 7 from the gas 0.56 eV (77%) too low, the 5 splittings on the surface 0.29 eV (31%) too low and the 3 recombinations 0.28 eV (22%) too high. In rev-vdW-DF2, 29 differences between them of over 0.2 eV (0.87 on average) were 58% off, and 86% had the right sign. So rev-vdW-DF2 missed our pass mark (0.2 eV and 25%, with differences under 50% off and 85% right in sign). RPBE met it. Trends between faces are barely tested. No measured case had a halogen, a precursor or a large ligand, or was on Mo or a silicide.", "A random 162 steps were searched again on PET-MAD alone, about three times as hard and from another seed. In rev-vdW-DF2 its top was over 0.1 eV lower (about 14% of a typical barrier) in 24, and that much higher in 11. Only 10 of the lower ones were converged saddles that lead to the products, and those were at most 0.5 eV lower.", "As a test of the program alone, VASP made r²SCAN+rVV10 single points on the same structures for 1099 steps of smaller fragments without spin. Its barriers differed from our DFT code's by a mean 0.004 eV (0.6% of their mean size), and by at most 0.03."], "outcome": "The top is a saddle that was converged on DFT's forces, with a negative curvature along its mode. DFT relaxations from its two sides gave the structures before and after it. Those could stop at 0.05 eV/Å, so either may be a shelf and no true minimum.", "top_above_the_reactants_eV": {"rev-vdW-DF2": 0.77, "r²SCAN+rVV10": 0.83, "optB88-vdW": 0.77, "RPBE": 0.85, "range": "0.08 eV, 10% of their mean size (0.06 eV without RPBE)"}, "top_above_the_free_molecule_eV": {"rev-vdW-DF2": -0.08, "r²SCAN+rVV10": 0.15, "optB88-vdW": -0.19, "RPBE": 0.9, "range": "1.09 eV, 330% of their mean size (0.34 eV without RPBE)", "signs": "differ"}, "reaction_energy_eV": {"rev-vdW-DF2": -0.08, "r²SCAN+rVV10": -0.05, "optB88-vdW": -0.1, "RPBE": -0.03, "range": "0.07 eV, of values near zero (0.05 eV without RPBE)", "signs": "too near zero to tell"}, "rates": {"about": "By transition-state theory, at kT/h over the highest in free energy of the top and the two sides, with no tunnelling, diffusion or count of equivalent paths. Where two fragments meet, a constant is per site, and is to be multiplied by both coverages. The adsorbate's atoms vibrate harmonically on a rigid slab, with imaginary modes and those under 50 cm⁻¹ raised to that, which understates the entropy of what is loosely bound.", "°C": [200, 300, 400], "forward": {"rev-vdW-DF2_zero_point_change_to_the_top_eV": -0.14, "rev-vdW-DF2_prefactor_over_the_top_at_300_°C_per_s": "6.3e+12", "log10_rate_constant_per_s": {"rev-vdW-DF2": [6.1, 7.3, 8.2], "r²SCAN+rVV10": [5.3, 6.7, 7.7], "optB88-vdW": [6.1, 7.3, 8.2], "RPBE": [5.2, 6.6, 7.6], "range": [0.9, 0.7, 0.6], "range_without_RPBE": [0.8, 0.6, 0.5]}}, "backward": {"rev-vdW-DF2_zero_point_change_to_the_top_eV": -0.03, "rev-vdW-DF2_prefactor_over_the_top_at_300_°C_per_s": "3.7e+12", "log10_rate_constant_per_s": {"rev-vdW-DF2": [3.8, 5.3, 6.4], "r²SCAN+rVV10": [3.4, 5.0, 6.2], "optB88-vdW": [3.6, 5.2, 6.3], "RPBE": [3.4, 5.0, 6.2], "range": [0.4, 0.3, 0.2], "range_without_RPBE": [0.4, 0.3, 0.2]}}, "from_the_gas": {"about": "Of an ideal gas that is trapped at every collision, and then either leaves or takes this step, on 15 sites a nm².", "collisions_per_site_and_s_at_10_Pa": [8900.0, 8100.0, 7500.0], "log10_chance_per_collision": {"rev-vdW-DF2": [-2.5, -2.9, -3.0], "r²SCAN+rVV10": [-5.0, -4.9, -4.8], "optB88-vdW": [-1.4, -1.9, -2.2], "RPBE": [-13.0, -11.5, -10.4], "range": [11.6, 9.6, 8.2], "range_without_RPBE": [3.6, 3.0, 2.6]}}}, "in_rev-vdW-DF2": {"apart": {"cyclo[CH2CH2CH2CH2CHCH]*": "C to 1 Al (×2)", "cyclo[CH2CH2CH2CHCHCH]*": "C to 1 Al (×2)", "H*": "H to 1 Al"}, "along_the_path": {"before": {"eV_against_the_top_on_the_structures_mesh": -0.76, "parting_C14–H15_Å": 1.13, "bonded": "C to 1 Al (×2)"}, "top": {"eV_against_the_top_on_the_structures_mesh": 0.0, "parting_C14–H15_Å": 1.72, "bonded": "C to 1 Al (×2); H to 1 Al"}, "after": {"eV_against_the_top_on_the_structures_mesh": -0.47, "parting_C14–H15_Å": 3.15, "bonded": "C to 1 Al; H to 1 Al"}}, "at_the_top": {"bonds_to_the_slab_Å": {"C1–Al(s)": [2.32], "C3–Al(s)": [2.06], "H15–Al(s)": [1.69]}, "own_bonds_Å": {"C1–C3": 1.52, "C3–C5": 1.54, "C5–C8": 1.53, "C8–C11": 1.53, "C1–C14": 1.4, "C11–C14": 1.51}, "bader_charge_e": -1.54, "bader_charges_e": {"C1": -0.36, "C3": -0.55, "C5": 0.05, "C8": 0.05, "C11": 0.06, "C14": -0.01}, "work_function_eV": {"clean": 3.36, "with_it": 3.46}, "largest_move_of_a_slab_atom_Å": 0.26, "wavenumbers_cm-1": "622i 66 72 134 154 204 279 324 383 449 486 538 613 707 744 798 832 858 879 919 963 1002 1020 1042 1064 1091 1124 1159 1233 1246 1288 1292 1322 1328 1394 1401 1415 1434 1538 2782 2862 2878 2881 2909 2928 2960 2974 3037", "structure_Å": "C1 0.00 0.00 2.31; H2 0.37 -1.04 2.34; C3 1.03 1.11 2.23; H4 2.03 0.67 2.45; C5 0.78 2.24 3.24; H6 1.36 3.14 2.97; H7 1.13 1.95 4.25; C8 -0.70 2.60 3.36; H9 -1.09 2.94 2.37; H10 -0.86 3.44 4.05; C11 -1.52 1.38 3.79; H12 -1.21 1.10 4.82; H13 -2.59 1.61 3.84; C14 -1.25 0.18 2.91; H15 -2.46 0.71 1.81; H16 -1.85 -0.71 3.12; Al(s) -0.35 -0.73 0.14; Al(s) 1.24 1.65 0.25; Al(s) -2.83 0.87 0.17"}}, "notes": ["No barrier was sought between the gas and its adsorbed state."], "run_times": ["a search for a fragment's poses with the learned potential PET-MAD (100 atoms): 560 s on 16 vCPUs (AMD EPYC).", "a search for a step's saddles with the learned potential PET-MAD (100 atoms): 1,749 s on 16 vCPUs (AMD EPYC).", "rev-vdW-DF2 search for a saddle and its ends in our DFT code, with the learned potential PET-MAD choosing the steps, 2 runs (100 atoms): 464 to 964 s each on 16 vCPUs (AMD EPYC).", "rev-vdW-DF2 relaxation of a slab in our DFT code (84 atoms): 28 s on 16 vCPUs (AMD EPYC).", "rev-vdW-DF2 single point on a slab in our DFT code, with a search for lower electronic states, 3 runs (84 to 100 atoms): 16 to 276 s each on 16 vCPUs (AMD EPYC).", "r²SCAN+rVV10 single point on a slab in our DFT code, with a search for lower electronic states, 2 runs (84 to 100 atoms): 105 to 183 s each on 16 vCPUs (AMD EPYC).", "optB88-vdW single point on a slab in our DFT code, with a search for lower electronic states, 2 runs (84 to 100 atoms): 30 to 68 s each on 16 vCPUs (AMD EPYC).", "RPBE single point on a slab in our DFT code, with a search for lower electronic states, 2 runs (84 to 100 atoms): 25 to 44 s each on 16 vCPUs (AMD EPYC).", "searches for saddles and their ends with a learned potential, and not DFT (100 atoms): 6 s on one shared H100.", "rev-vdW-DF2 force constants of an adsorbate by finite differences in our DFT code, 3 runs (100 atoms): 365 to 635 s each on 16 vCPUs (AMD EPYC)."]}